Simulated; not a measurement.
{"formula": "BePuF5", "space_group": "C2/c", "property": "effective masses", "method": {"name": "r²SCAN without spin–orbit coupling or phonons, as the bare bands' conductivity masses, averaged over each edge's carriers at 300 K", "program": "The DFT code and BoltzTraP2 26.3.1"}, "notes": ["A carrier's mass is the harmonic mean over directions.", "The distance to the next band is the least at one k-point, among the states within 0.1 eV of the edge.", "A density-of-states mass is that of one band with both spins which would hold as many carriers.", "The moments are held in their order, which a real crystal may have lost at 300 K. Another order, even of nearly the same energy, can halve or double a heavy mass.", "Values are capped at 50 mₑ. A heavier mass is only rough, and the interpolation's noise can make it far too light.", "In reality an actinide's 5f bands are much changed by spin–orbit coupling and by correlation, which are left out, so the figures for any edge that is made of them are only a rough guide.", "Coordinates of k are in the reciprocal axes of the conventional cell.", "The remaining notes are on the crystal's structure and ground state.", "A partly filled 5f shell has several states in r²SCAN, and a calculation can end in one that is up to 0.1 eV per atom above the lowest, with another gap and another ranking of the magnetic orders.", "r²SCAN puts the filled 5f levels of plutonium too high and the empty ones too low, so the real gap may be much wider than r²SCAN's, as it was by 1.5 to 2 eV in our tests of three dioxides.", "With spin–orbit coupling a gap in r²SCAN is usually too narrow, so it needn't be nearer the real one than the gap without.", "r²SCAN can choose the wrong magnetic order, or give one to a crystal that really has none."], "caution": "Some of these results are doubtful; see the notes after them.", "values": {"electron_mass_mₑ": 41, "electron_masses_by_direction_mₑ": {"at 2° from [101]": 20, "at 8° from [10−1]": "over 50", "along b": "over 50"}, "electron_density_of_states_mass_mₑ": 23, "effective_density_of_conduction_states_at_300_K_per_cm3": 2.8e+21, "conduction_bottom_at": "zone-boundary point k = (1, 0, 0)", "distance_to_the_next_conduction_band_of_its_spin_eV": 0.0, "distance_to_the_conduction_bottom_of_the_other_spin_eV": 1.66, "hole_mass_mₑ": "over 50", "hole_masses_by_direction_mₑ": {"at 8° from [101]": "over 50", "along b": "over 50", "at 13° from [10−1]": "over 50"}, "hole_density_of_states_mass_mₑ": 31, "effective_density_of_valence_states_at_300_K_per_cm3": 4.3e+21, "valence_top_at": "Γ", "distance_to_the_next_valence_band_of_its_spin_eV": 0.0, "distance_to_the_valence_top_of_the_other_spin_eV": "over 3"}, "structure": {"cell": {"a": 8.729, "b": 7.522, "c": 8.022, "beta": 116.61}, "sites": [["Be", "4e", 0, 0.1504, 0.25], ["Pu", "4c", 0.25, 0.25, 0], ["F", "4e", 0, 0.6736, 0.25], ["F", "8f", 0.0948, 0.2663, 0.1665], ["F", "8f", 0.1323, 0.0299, 0.4052]], "relaxed_in": "r²SCAN", "starting_structure": "a calculated one from the Alexandria database"}, "ground_state": {"method": "r²SCAN", "program": "dft", "energy_above_hull_meV_per_atom": 117, "magnetic_order": "ferromagnetic", "kind_of_order_is_decided_in_this_method": false}, "notes_on_the_results": {"notes": ["Electrons, whose edge lies at the zone-boundary point k = (1, 0, 0): 19.8 mₑ at 2° from [101], 51 at 8° from [10−1] and 400 along b, with a harmonic mean of 41.4. Their density-of-states mass, that of one band with both spins which would hold as many carriers as all their valleys do, is 22.9 mₑ. At the edge's own wavevector, the next band of its spin lies 0.06 eV higher. Among the states within 0.1 eV of the edge, that vertical distance falls to zero. The other spin's edge lies about 1.66 eV higher.", "Holes, whose edge lies at Γ: 150 mₑ at 8° from [101], 870 along b and 970 at 13° from [10−1], with a harmonic mean of 340. Their density-of-states mass, that of one band with both spins which would hold as many carriers as all their valleys do, is 31.1 mₑ. At the edge's own wavevector, the next band of its spin lies 0.01 eV lower. Among the states within 0.1 eV of the edge, that vertical distance falls to zero. The other spin's edge lies about 5.04 eV lower.", "The gap of these bands, 1.16 eV, is well under HSE06's, 3.86, so their edges may be other states than the real ones, or have other shapes.", "The remaining notes are on the crystal's structure and ground state.", "The ground state's moments on plutonium are the spins alone, without the orbital moments that spin–orbit coupling brings. The real moments on plutonium, and their order, may be quite different, or they may vanish.", "The magnetic order is undecided, since the lowest states are too close to rank with confidence."], "on_the_method": {"known_error": "We have no test on magnets or on bands as narrow as its electrons' and holes', whose masses depend strongly on the functional, and whose real carriers often hop as small polarons."}}, "run_times": {"this_property": ["r²SCAN single point with band energies, 5 runs (14 atoms, 288 k-points, spin-polarised): from 57 s (bands at 22 k-points) to 1.9 min (bands at 320 k-points) on 16 vCPUs (Intel Xeon), summing to 6.4 min.", "BoltzTraP2, band interpolation and Boltzmann transport (14 atoms, 8 bands, 312 irreducible k-points): 7 s on 4 vCPUs (Intel Xeon).", "Together these used 1.7 vCPU-hours."]}}